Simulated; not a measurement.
{"formula": "RbCr2SnO8", "space_group": "C2/m", "property": "Mössbauer parameters", "of": {"nucleus": "119Sn"}, "method": {"name": "r²SCAN", "program": "dft", "known_error": "In our tests its isomer shifts missed 27 measured ones by 0.12 mm/s on average, and its splittings were typically a quarter off, and too large for tin(II)."}, "notes": ["The parameters are for atoms at rest. Velocities are for the γ ray of 23.87 keV. They are calculated without the U, on the structure and in the magnetic order that r²SCAN+U gave. The splitting has the sign of eQVzz, for the excited level's tabulated quadrupole moment Q of −132 mb (Stone, IAEA, INDC(NDS)-0833, 2021).", "The hyperfine field rests on the calculated magnetic order, leaves out its orbital and dipolar parts, and isn't given as a value. At Sb in Pd₂MnSb it was 15% too large (Phys. Rev. C 13, OSTI 7362589).", "The isomer shift is against CaSnO₃ or SnO₂, from the density at the nucleus by a straight line that is fitted to the measured shifts of 27 sites. How well it ranks similar crystals hasn't been tested.", "Spin–orbit coupling is left out, which can move the gradients at and beside Sn. In our tests it moved some heavy elements' by next to nothing, and Bi's in Bi₂Se₃ by over half.", "The gradients are those of the magnetic state, whose order, uneven filling of the orbitals or slight distortion can give a site a gradient or an asymmetry that the structure's symmetry forbids.", "Where the asymmetry is near 1, the signs and Vzz's axis say little.", "The remaining notes are on the crystal's structure and ground state.", "r²SCAN+U can choose the wrong magnetic order, or give one to a crystal that really has none."], "caution": "The crystal's structure or ground state is in some doubt; see the notes after the results.", "values": {"sites": {"Sn": {"isomer_shift_mm_per_s": 0.14, "quadrupole_splitting_mm_per_s": -0.13, "Vzz_1e21_V_per_m2": 1.4, "asymmetry": 0.9, "Vzz_axis": "at 75° to its shortest bond (to O)", "contact_hyperfine_field_T": null}}}, "structure": {"cell": {"a": 8.681, "b": 5.611, "c": 8.174, "beta": 96.79}, "sites": [["Rb", "2a", 0, 0, 0], ["Cr", "4i", 0.3827, 0, 0.7021], ["Sn", "2c", 0, 0, 0.5], ["O", "4i", 0.2361, 0, 0.5484], ["O", "4i", 0.3186, 0, 0.8772], ["O", "8j", 0.0102, 0.2513, 0.3183]], "relaxed_in": "r²SCAN+U (U = 1 eV on Cr)", "starting_structure": "a calculated one from the Alexandria database"}, "ground_state": {"method": "r²SCAN+U", "program": "dft", "energy_above_hull_meV_per_atom": 81, "magnetic_order": "ferromagnetic", "kind_of_order_is_decided_in_this_method": false}, "notes_on_the_results": {"notes": ["At Sn the calculation gives a contact hyperfine field of +80.6 T, counted as positive along the crystal's net spin moment.", "By Löwdin's projections, Sn's valence shell holds 0.81 s and 1.41 p electrons, of which the p orbital along the axis of Vzz holds 0.47 electrons, and the two across it 0.47 each on average. These counts move charge from anions to cations, so they compare only between sites with like neighbours, and to about 0.03 electron. In our tests an imbalance of under 0.2 electron followed the gradient poorly. In a few test crystals an s electron was worth about +3.6 mm/s of shift, and a p electron −0.4.", "The remaining notes are on the crystal's structure and ground state.", "The magnetic order is undecided, since the lowest states are too close to rank with confidence.", "The electrons with a U may settle in several states, and this is the lowest that a search found in this cell.", "The ground state's Fermi level lies about 0.5 eV above a gap of about 1.9 eV, with 1 electron between them for every 12 atoms.", "The crystal comes out as a metal with its U, which suits insulators: a U favours moments, and an order of charges or orbitals that would open a gap can be missed."]}, "run_times": {"this_property": ["r²SCAN single point (12 atoms, 48 k-points, spin-polarised): 31 s on 4 vCPUs (Intel Xeon).", "r²SCAN single point, 2 runs (12 atoms, 486 k-points, spin-polarised): 20 to 75 s each on 16 vCPUs.", "r²SCAN single point with electric field gradients, 2 runs (12 atoms, spin-polarised): 18 s (486 k-points) and 70 s (1,008 k-points) on 16 vCPUs.", "Together these used 51 vCPU-minutes."]}}